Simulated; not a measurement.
{"formula": "Ca3(AsO4)2", "space_group": "C2/m", "property": "effective masses", "method": {"name": "r²SCAN without spin–orbit coupling or phonons, as the bare bands' conductivity masses, averaged over each edge's carriers at 300 K", "program": "The DFT code and BoltzTraP2 26.3.1", "known_error": "We have no test on bands as narrow as its holes', whose masses depend strongly on the functional, and whose real carriers often hop as small polarons, while in our tests the electrons' masses of 12 semiconductors were 8% off HSE06's."}, "notes": ["A carrier's mass is the harmonic mean over directions.", "The distance to the next band is the least at one k-point, among the states within 0.1 eV of the edge.", "Coordinates of k are in the reciprocal axes of the conventional cell.", "The remaining notes are on the crystal's structure and ground state.", "The gap in r²SCAN is typically 20 to 30% too narrow, by our tests."], "values": {"electron_mass_mₑ": 0.52, "electron_masses_by_direction_mₑ": {"along b": 0.48, "normal to the bc plane": 0.51, "along c": 0.59}, "electron_density_of_states_mass_mₑ": 0.51, "effective_density_of_conduction_states_at_300_K_per_cm3": 9.2e+18, "conduction_bottom_at": "Γ", "distance_to_the_next_conduction_band_eV": 1.63, "hole_mass_mₑ": 3.7, "hole_masses_by_direction_mₑ": {"at 26° from [101]": 1.6, "along b": 6.8, "at 5° from [10−1]": 19}, "hole_density_of_states_mass_mₑ": 9.0, "effective_density_of_valence_states_at_300_K_per_cm3": 6.7e+20, "valence_top_at": "near k = (0.4, 0, 0.26)", "distance_to_the_next_valence_band_eV": 0.03}, "structure": {"cell": {"a": 9.881, "b": 6.742, "c": 5.748, "beta": 113.12}, "sites": [["Ca", "2a", 0, 0, 0], ["Ca", "4h", 0, 0.2731, 0.5], ["As", "4i", 0.3154, 0, 0.8696], ["O", "4i", 0.1254, 0, 0.7336], ["O", "4i", 0.3602, 0, 0.1852], ["O", "8j", 0.1302, 0.292, 0.2328]], "relaxed_in": "r²SCAN", "starting_structure": "a calculated one from the Alexandria database"}, "ground_state": {"method": "r²SCAN", "program": "dft", "energy_above_hull_meV_per_atom": 54, "magnetic_order": "none"}, "notes_on_the_results": {"notes": ["The remaining notes are on the crystal's structure and ground state.", "The crystal lies 54 meV per atom above another structure of this formula, one from the Materials Project in space group R3."]}, "run_times": {"this_property": ["r²SCAN single point with band energies, 5 runs (13 atoms, 60 k-points): from 8 s (bands at 89 k-points) to 14 s (bands at 320 k-points) on 16 vCPUs, summing to 50 s.", "r²SCAN single point with band energies (13 atoms, 60 k-points, bands at 1 k-point): 7 s on 4 vCPUs (AMD EPYC).", "BoltzTraP2, band interpolation and Boltzmann transport (13 atoms, 6 bands, 604 irreducible k-points): 8 s on 4 vCPUs (AMD EPYC).", "Together these used 14 vCPU-minutes."]}}